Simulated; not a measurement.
{"formula": "MgZr2Al", "space_group": "P4/mmm", "property": "orbital make-up of the electronic states", "method": {"name": "r²SCAN, with Löwdin's projections of the states", "program": "our DFT code", "known_error": "In our tests on 61 crystals, our DFT code and VASP agreed within 0.05 eV on a centre and 1 point on a share nine times in ten, but another choice of orbitals often changes a share by 10 to 60% of itself, and typically moves a centre by 0.1 eV, or by 0.3 for an early metal's d and 0.7 for a metal's p."}, "notes": ["Our DFT code projects the states on free atoms' orbitals, made orthogonal by Löwdin's method, and our own script averages over energy, so counts and shares are approximate.", "A shell's centre is the mean energy of the middle 80% of its filled states, over all its element's atoms, and its marks are the means around their 10% and 90% points. Its count includes its share of the bonds, so a formally empty shell has one too.", "Energies are from the Fermi level, and states are counted down to −17 eV. A shell may have gaps between its marks, so its centre is a mean and needn't be a level. Weight in a distant band can pull a mark far out, and the centre too.", "Densities of states are of both spins, and are converged to about 5%, except beside narrow peaks and in dips. Those at the Fermi level are averaged over about 0.1 eV, so beside a steep edge they take in its tail.", "The rest of the states lies in shells that aren't named, such as most elements' outer s, or in no orbital, as between the atoms. Most metals' empty p shells aren't projected on, so their neighbours' counts and shares take in part of that weight."], "values": {"filled_shells": {"Zr 4d": {"electrons_per_atom": 3.3, "centre_eV": -1.38, "lower_mark_eV": -3.6, "upper_mark_eV": -0.3}, "Al 3p": {"electrons_per_atom": 2.2, "centre_eV": -2.62, "lower_mark_eV": -5.8, "upper_mark_eV": -0.8}}, "states_at_the_fermi_level_per_eV_per_atom": 0.62, "mean_states_per_eV_per_atom_in_ranges_from_the_fermi_level": {"−1.5 to 0 eV": 0.88, "−0.3 to 0 eV": 0.83, "0 to 0.3 eV": 0.6, "0 to 1.5 eV": 0.58}, "shares_at_the_fermi_level_percent": {"Zr 4d": 77, "Al 3p": 9, "the rest": 13}, "states_at_the_fermi_level_per_eV_per_atom_of_its_element": {"Zr 4d": 0.96, "Al 3p": 0.24}}, "structure": {"cell": {"a": 3.02, "c": 9.157}, "sites": [["Mg", "1a", 0, 0, 0], ["Zr", "2h", 0.5, 0.5, 0.2798], ["Al", "1b", 0, 0, 0.5]], "relaxed_in": "r²SCAN", "starting_structure": "a calculated one from the Alexandria database"}, "ground_state": {"method": "r²SCAN", "program": "our DFT code", "energy_above_hull_meV_per_atom": 66, "magnetic_order": "none"}, "notes_on_the_results": {"notes": ["Within 1.5 eV of the Fermi level the density of states, per eV and atom and averaged over about 0.1 eV, is highest (1.23) at −1.05 eV. It stays above half of that from −1.28 to +0.03 eV. Within 1.5 eV of the Fermi level it is lowest (0.39) at the lower end of that range."]}, "run_times": {"this_property": ["Our DFT code, r²SCAN single point with density of states (4 atoms, 576 k-points, 3,388-point k-mesh for the density of states): 12 s on 4 vCPUs (AMD EPYC)."]}}